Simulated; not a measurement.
{"material": "amorphous Al₄₇Hf₂₀Zr₁₉Si₁₄ oxide", "nominal_atomic_percent": {"Al": 17.0, "Hf": 7.23, "O": 63.83, "Si": 5.06, "Zr": 6.87}, "how_its_cells_were_made": "The learned potential PET-MAD-S 1.6 cooled 6 melts of about 100 atoms (starting temperature 3100 to 3500 K) at 67 to 77 K/ps, with its pressure corrected to DFT's, to 45% of their starting temperature, and then to 300 K in a few ps. VASP, in r²SCAN+rVV10 without spin, then relaxed each glass's atoms and volume at 0 K. Springs kept the hot anions from pairing. So fast a quench leaves more disorder than a real glass has, and the composition may really crystallise or unmix.", "cell": "Number 1 of 6. One cell's values scatter about the glass's.", "atoms_in_the_cell": {"Al": 16, "Hf": 7, "O": 62, "Si": 5, "Zr": 7}, "structure": {"method": "A learned potential's quench, last relaxed in r²SCAN+rVV10 by our DFT code.", "cubic_cell_side_angstrom": 10.296, "positions_angstrom": {"Al": [[4.16, 4.69, 10.23], [10.25, 8.89, 3.63], [3.45, 0.69, 5.53], [9.22, 2.62, 1.43], [7.8, 8.67, 9.18], [8.06, 5.85, 9.1], [2.09, 2.97, 7.08], [1.71, 10.29, 1.87], [6.23, 6.19, 1.18], [3.11, 7.97, 3.97], [0.33, 5.34, 6.39], [2.34, 7.61, 1.47], [6.79, 4.15, 3.11], [1.94, 2.16, 0.2], [8.67, 6.05, 3.91], [1.24, 5.61, 9.08]], "Hf": [[5.25, 7.4, 6.08], [1.36, 4.62, 2.18], [6.76, 8.17, 3.32], [0.1, 10.15, 8.7], [5.0, 9.67, 0.91], [6.61, 0.51, 7.13], [9.54, 3.3, 8.83]], "O": [[4.41, 0.68, 7.14], [0.09, 8.82, 7.1], [6.13, 10.05, 2.73], [0.73, 0.32, 3.43], [8.93, 9.35, 4.74], [7.81, 3.71, 1.59], [7.48, 4.25, 8.8], [3.86, 3.45, 6.67], [10.18, 1.66, 8.0], [2.9, 3.81, 0.83], [2.65, 6.48, 2.78], [8.87, 1.22, 2.47], [6.43, 1.83, 8.55], [3.23, 6.72, 5.49], [3.43, 7.98, 0.11], [9.4, 2.0, 5.04], [9.41, 8.68, 9.95], [3.12, 9.12, 2.35], [9.74, 5.49, 9.44], [5.28, 6.23, 9.84], [8.31, 9.92, 7.93], [2.59, 2.02, 8.75], [1.61, 4.32, 5.79], [1.15, 4.0, 8.28], [0.42, 3.24, 0.44], [2.64, 1.53, 1.76], [3.06, 5.68, 9.18], [3.99, 7.74, 7.78], [8.85, 7.82, 2.85], [1.32, 8.19, 4.56], [7.9, 7.23, 8.1], [1.13, 6.49, 7.52], [2.09, 1.56, 6.04], [6.38, 2.39, 3.23], [6.38, 8.82, 6.86], [5.4, 4.47, 1.3], [8.53, 2.08, 10.14], [7.17, 2.66, 6.3], [9.31, 4.09, 6.75], [3.4, 9.23, 5.42], [7.06, 5.96, 2.82], [0.77, 8.56, 1.85], [5.5, 5.48, 6.54], [4.96, 7.82, 4.13], [7.24, 7.15, 5.06], [1.28, 6.31, 0.56], [4.33, 1.27, 4.07], [0.2, 2.99, 2.88], [1.05, 0.49, 0.2], [9.96, 5.63, 2.6], [6.43, 9.34, 9.93], [4.93, 3.56, 9.23], [2.11, 9.8, 8.02], [7.76, 6.61, 0.36], [3.96, 0.11, 9.74], [6.58, 0.42, 5.14], [5.09, 4.3, 3.89], [8.12, 4.3, 4.4], [5.69, 7.79, 1.66], [5.27, 1.58, 1.09], [2.65, 3.82, 3.46], [9.63, 6.44, 5.42]], "Si": [[5.96, 0.97, 3.8], [9.97, 1.59, 3.58], [8.51, 3.24, 5.59], [3.31, 0.58, 8.39], [3.99, 7.05, 9.22]], "Zr": [[3.54, 4.75, 5.11], [6.56, 2.74, 0.09], [4.18, 2.84, 2.48], [5.74, 3.7, 7.44], [1.93, 8.2, 6.58], [9.67, 7.12, 1.04], [8.56, 8.24, 6.29]]}}, "density": {"method": "The volume that VASP's r²SCAN+rVV10 gave after the learned potential's quench.", "known_error": "It was 4% from the measured density (root mean square) in 45 oxide glasses and dense films.", "g_per_cm3": 5.25}, "thermal_conductivity": {"method": "Calculated by the harmonic theory of Allen and Feldman, in r²SCAN+rVV10 without spin, by our plane-wave PAW DFT code. That relaxed the cell's atoms again at its volume, to 0.003 eV/Å, and found its force constants by perturbation theory, at 500 eV and Γ. They were interpolated to 4×4×4 wavevectors, with the long-ranged forces of the Born charges. A mode's diffusivity sums its couplings to the others by the heat flux, and we gave that sum's delta function a Gaussian's standard deviation of 1.4 meV, which is four spacings of the lower half of the modes. The modes have Bose–Einstein statistics, and the structure is frozen at every temperature. Anharmonicity, the long free paths of sound waves, any electrons' heat and a film's interfaces are left out.", "known_error": "It usually reads low, and it failed its check on films. For about 55 bulk oxide glasses at room temperature, it gave a median 0.8 of the measured value, and 0.65 to 1.1 for eight in ten. About a quarter of those were measured as diffusivities, which we multiplied by our own heat capacities. For 19 oxide and nitride films the median was 0.8 too, but that range was 0.5 to 1.6, and it predicted the changes between one laboratory's films no better than assuming none. In–Zn and In–Ga–Zn oxides read 0.45 to 0.75, and no oxide of Hf or Zr could be checked. Other temperatures are nearly unchecked, and the cold values can be much lower still, as Si₃N₄'s was at 100 K.", "at_300_k_w_per_m_k": 0.994, "along_x_y_and_z_at_300_k_w_per_m_k": [1.01, 0.995, 0.974], "by_temperature_w_per_m_k": {"100 K": 0.414, "150 K": 0.626, "200 K": 0.788, "250 K": 0.907, "300 K": 0.994, "400 K": 1.11, "500 K": 1.17, "600 K": 1.21}}, "dielectric_response": {"method": "Perturbation theory in r²SCAN+rVV10 by our DFT code, on a shifted 2×2×2 mesh, with the ions' part from the harmonic modes at Γ. One soft mode can dominate that part in a cell.", "known_error": "These weren't themselves checked against measurements. In 356 oxide cells both constants were a median 2% above those of a method in VASP, whose static constant erred by about 25% against measured oxides. That one was 1.6 to 1.8 times too high for five of nine films with much La or Zr, and only 0.4 to 0.6 of the four highest measured constants, those of Nb₂O₅, SrTa₂O₆, LaLuO₃ and a bismuth borate.", "electronic_dielectric_constant": 3.6, "static_dielectric_constant": 14.0, "mean_born_charges_e": {"Al": 2.95, "Hf": 4.9, "O": -2.14, "Si": 3.45, "Zr": 4.84}}, "run_times": ["r²SCAN+rVV10 relaxation, perturbation theory with a field and Allen–Feldman sums in our DFT code (97 atoms): 397 s on 16 vCPUs (AMD EPYC)."]}